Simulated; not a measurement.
{"property": "core-level binding energies and their shifts (XPS)", "surface": "bare Cu(100)", "species": "H2S (hydrogen sulfide), adsorbed whole. Its S is bonded to 1 Cu of the surface.", "structure_from": "r²SCAN+rVV10 in our DFT code relaxed it, after a search with a learned potential. It's the lowest structure found in which the adsorbate stays whole, and its reactions, which may lead lower, weren't searched for. In that functional it lies at -0.67 eV from the clean slab and the free adsorbate.", "series": ["Core levels after adsorption of the hydrides of Si, P, S and Cl on bare Cu(100), changing the element", "Core levels after adsorption of H2S on bare Cu, changing the face"], "slab": "The slab was cut from the bulk crystal, with 4 atomic layers. The lowest 2 are held at the bulk's places. Here its cell has 64 Cu, S and 2 H in all, on 1.01 nm², which makes 0.99 of the added species per nm².", "definition": "A binding energy is the energy that takes one electron out of that atom's core shell, with the other electrons relaxed and the nuclei held, as in the main line of an X-ray photoelectron spectrum (XPS). It counts from the Fermi level. For a shift from a gas, the clean face's work function is added. A shift is this line less the other, so that a positive one is a higher binding energy. Its initial-state part is the change in the depth of the shell's Kohn–Sham level without a hole, and its final-state part is the rest, which is negative where the hole is better screened. Satellites, multiplets and vibrations are left out.", "method": "Plane-wave PAW DFT in VASP 6.6.1, in r²SCAN, RPBE and PBEsol, all on that one structure, with a cutoff of 450 eV, real-space projectors, Gaussian smearing of 0.15 eV, a shifted 4×4 mesh, and the Coulomb kernel cut off across the vacuum. The PAW files are Cu, S_GW and H. Each energy is the difference of two self-consistent total energies, with and without the hole (ΔSCF). The hole is spherical and has no spin, and the rest of the core is frozen. The runs have no spin. The electron goes to the Fermi level. Our own classical correction, for a charge and its mirror image with the calculated dipole, takes out the repulsion of the hole's periodic images. Charges are Bader's, from critic2, and count the hole's own. They're only a rough guide to a shift, since a hole makes its atom's basin swell, and the border between two atoms of one element moves easily. So a species' gain of Bader electrons overstates what the hole draws from the slab, most of all where its atom is bonded to the surface. A bond here is a distance within about 0.4 Å of the sum of two covalent radii.", "scale": "The calculation gives only differences, so each functional is made to match one measured line of each element, which no shift depends on: S 2p3/2 at 170.2 eV in H2S gas (as given by Jolly, 1980); Cu 2p3/2 at 932.7 eV from the Fermi level in copper (as given by the X-Ray Data Booklet).", "known_errors": "Our lab check was on faces of metals, clean and with atoms or small molecules. r²SCAN missed 19 measured shifts of the substrate's own top atoms by 0.07 eV on average, or 20% of their mean size (RPBE by 0.06 eV and PBEsol by 0.06 eV), and by 0.1 at most, and had the right sign in 15 of the 15 of 0.2 eV or more. It missed 34 binding energies by 0.20 eV on average, or 0.05% (RPBE by 0.26 eV and PBEsol by 0.27 eV), and by 0.7 at most. In a change of those from one species or surface to another it missed by 0.29 eV, or 23% of the changes' mean size. That met our own marks. On the molecules by which we chose the PAW files, r²SCAN's shifts differed on average from those of all-electron PySCF, whose whole core relaxes, by 0.29 eV for S (6%; 6 molecules; 0.05 eV in the final-state part alone) and 0.09 eV for Cu (16%; 3 molecules; 0.10 eV in the final-state part alone). In tests on Al, Cu or Ru, a line moved by 0.02 eV on average and 0.07 at most with the holes twice as far apart, at the same coverage (6 holes, in PBEsol); by 0.01 eV on average and 0.02 at most with a finer k-mesh (6 holes, in PBEsol); by 0.04 eV on average and 0.14 at most with a cutoff of 600 eV and exact projectors (6 holes, in r²SCAN). At the top of a tall species the holes' distance moved one by 0.11 eV. No thicker slab of a metal was tested. No shift of a surface species from a free molecule was checked against measurements, and such a one also has the error of the face's vacuum level. The lines are for this coverage, and include the field of the species in the other cells. In three PBEsol tests outside metals, a quarter of the coverage moved a line by 0.14 to 0.37 eV, or 14 to 27% of the species' change to the vacuum level. A line also depends on its structure: bonds 0.02 Å shorter moved one molecule's Hf 4f by 0.22 eV.", "substrate": {"about": "Its own lines are of a hole in a supercell of 64 atoms of the bulk crystal, at the slab's calculated lattice. The scales' crystals have lattices of their own, so even a pure metal's line can differ a little from the one that sets its scale.", "binding_energy_eV": {"Cu 2p3/2": {"r²SCAN": 932.8, "RPBE": 932.81, "PBEsol": 932.81}}, "clean_face's_work_function_eV": {"r²SCAN": 4.59, "RPBE": 4.37, "PBEsol": 4.68}, "work_function_with_the_species_in_r²SCAN_eV": 4.02}, "lines": [{"line": "S 2p3/2", "atom": "S1", "which_is": "S in H2S, bonded to 2 H, and to Cu of the surface", "atoms_like_it_with_itself": 1, "bond_lengths_ang": {"H": [1.35, 1.35], "surface Cu": [2.34]}, "height_over_the_clean_face's_outermost_heavy_atom_ang": 2.5, "binding_energy_eV": {"r²SCAN": 164.16, "RPBE": 164.08, "PBEsol": 164.03}, "shifts": [{"from": "free H2S's S bonded to 2 H", "eV": {"r²SCAN": -1.46, "RPBE": -1.74, "PBEsol": -1.49}, "initial-state_part_in_r²SCAN_eV": 1.88, "final-state_part_in_r²SCAN_eV": -3.34}], "in_r²SCAN": {"bader_charge_without_and_with_the_hole_e": [0.01, -0.17], "species'_gain_of_bader_electrons_with_the_hole": 0.67, "correction_for_the_hole's_images_already_included_eV": -0.01}}, {"line": "Cu 2p3/2", "atom": "Cu2", "which_is": "surface Cu bonded to 8 Cu, and to S of the species", "atoms_like_it_with_itself": 1, "bond_lengths_ang": {"Cu": "2.55 to 2.56", "species S": [2.34]}, "height_over_the_clean_face's_outermost_heavy_atom_ang": 0.1, "binding_energy_eV": {"r²SCAN": 932.7, "RPBE": 932.7, "PBEsol": 932.7}, "shifts": [{"from": "the substrate's own line", "eV": {"r²SCAN": -0.1, "RPBE": -0.11, "PBEsol": -0.11}, "initial-state_part_in_r²SCAN_eV": -0.23, "final-state_part_in_r²SCAN_eV": 0.13}], "in_r²SCAN": {"bader_charge_without_and_with_the_hole_e": [0.1, 0.59], "correction_for_the_hole's_images_already_included_eV": 0.0}}], "agreement_of_the_functionals": {"shifts_whose_sign_they_agree_on": 2, "shifts_whose_sign_they_disagree_on": 0, "their_mean_span": "0.15 eV, or 19% of the shifts' mean size"}, "clean_face's_top_atoms'_binding_energies_in_r²SCAN_eV": ["Cu bonded to 8 Cu, 0.0 Å deep: 932.43", "Cu bonded to 12 Cu, 1.7 Å deep: 932.76"], "structure": {"about": "In Å, with z along the outward normal. The atoms with lines are numbered, and the rest of the species and the slab's nearest atoms follow.", "cell_ang": [[10.07, 0.0, 0.0], [0.0, 10.07, 0.0], [0.0, 0.0, 19.0]], "atoms": ["S1 0.00 0.00 0.00", "Cu2 -0.01 0.02 -2.34", "H -1.31 -0.17 0.29", "H -0.04 1.32 0.30", "Cu -1.26 -1.23 -4.19", "Cu 1.23 -1.23 -4.19", "Cu 1.23 1.26 -4.19", "Cu -0.01 2.56 -2.49", "Cu -0.02 -2.53 -2.48", "Cu 2.54 0.02 -2.48", "Cu -2.56 0.02 -2.49", "Cu -1.26 1.26 -4.20", "Cu 2.50 2.53 -2.48", "Cu 2.51 -2.50 -2.48", "Cu -2.53 -2.50 -2.48", "Cu -2.53 2.54 -2.48"]}, "run_times": ["the ground state of a slab in VASP, in PBEsol and then RPBE and then r²SCAN (67 atoms): 2,074 s on 16 vCPUs (Intel Xeon).", "a core hole of a slab in VASP, in PBEsol and then RPBE and then r²SCAN, 2 runs (67 atoms): 1,814 to 2,629 s each on 16 vCPUs (Intel Xeon)."]}